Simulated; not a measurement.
{"formula": "TiNiSi", "space_group": "Pnma", "property": "Seebeck coefficient against doping and temperature", "of": {"carriers": "holes"}, "method": {"name": "Boltzmann equation at a constant relaxation time, on HSE06's bands with spin–orbit coupling, as our own script fitted them to its levels and r²SCAN's", "program": "The DFT code and BoltzTraP2 26.3.1", "known_error": "In our tests on five undoped semimetals at 300 K, it had the wrong sign in two, and missed the measured coefficients by 8 to 79 μV/K, while it gave another, Fe₂VAl, a false gap of about 1 eV. In later tests with the DFT code on ScAs and WSi₂, whose bands overlap by over 1 eV, it had the right signs, and missed their small coefficients by up to 7 μV/K. Our only test on a doped crystal whose bands overlap by over 0.1 eV in r²SCAN was Cu₃SbSe₄, which is really a semiconductor, and there it missed measured coefficients by up to 370 μV/K."}, "notes": ["BoltzTraP2 interpolated the bands from 694 k-points that symmetry leaves distinct, and misses further points near the edges by about 4 meV.", "Each mass is that of one parabolic band with as many holes and the same conductivity or Seebeck coefficient. Those are of the holes alone, and count the undoped crystal's own among them.", "The values without an axis are for grains of all orientations side by side.", "While one sign of carrier conducts, the coefficient depends on how the relaxation time changes with energy, and not on its length. The second set of values has scattering in proportion to the density of states, which in doped crystals missed measurements by more, nearly always falling short, and sometimes had the wrong sign. Among undoped semimetals it had the measured sign in CoSi, NbP, NbAs, TaAs and ScAs, but on r²SCAN's bands not in Fe₂VAl.", "Doping only moves the Fermi level in the static crystal's bands, which is crude at 10²¹ per cm³. Phonon drag and polarons are left out, and whether the crystal can be so doped or so heated isn't calculated."], "caution": "Some of these results are doubtful; see the notes after them.", "structure": {"cell": {"a": 6.128, "b": 3.642, "c": 6.967}, "sites": [["Ti", "4c", 0.0218, 0.25, 0.1814], ["Ni", "4c", 0.1401, 0.25, 0.5603], ["Si", "4c", 0.2667, 0.25, 0.8787]], "relaxed_in": "r²SCAN", "starting_structure": "a measured one from the Crystallography Open Database"}, "values": {"net_doping_per_cm3": [1e+18, 1e+19, 1e+20, 1e+21], "seebeck_coefficient_microvolt_per_K": {"300 K": [-17, -16, -5, 52], "600 K": [-16, -15, -4, 64], "900 K": [-16, -16, -8, 51]}, "seebeck_coefficient_with_scattering_by_density_of_states_microvolt_per_K": {"300 K": [-20, -20, -20, -28], "600 K": [-32, -32, -35, -42], "900 K": [-31, -31, -34, -46]}, "seebeck_coefficient_by_axis_microvolt_per_K": {"a": {"300 K": [13, 14, 20, 36], "600 K": [19, 20, 28, 53], "900 K": [6, 6, 13, 50]}, "b": {"300 K": [-18, -17, -10, 49], "600 K": [-21, -20, -12, 58], "900 K": [-14, -14, -8, 49]}, "c": {"300 K": [-53, -51, -30, 74], "600 K": [-41, -40, -23, 84], "900 K": [-38, -37, -28, 53]}}, "conductivity_over_relaxation_time_1e18_per_ohm_m_s": {"300 K": [21, 21, 21, 34], "600 K": [26, 26, 26, 34], "900 K": [32, 32, 32, 36]}, "conductivity_over_relaxation_time_by_axis_1e18_per_ohm_m_s": {"a": {"300 K": [17, 17, 18, 31], "600 K": [19, 19, 20, 29], "900 K": [23, 23, 23, 28]}, "b": {"300 K": [33, 32, 31, 44], "600 K": [38, 38, 37, 45], "900 K": [46, 46, 45, 49]}, "c": {"300 K": [14, 14, 12, 29], "600 K": [21, 20, 20, 28], "900 K": [28, 28, 27, 30]}}, "undoped_seebeck_coefficient_microvolt_per_K": {"300 K": -18, "600 K": -16, "900 K": -16}, "undoped_seebeck_coefficient_with_scattering_by_density_of_states_microvolt_per_K": {"300 K": -20, "600 K": -32, "900 K": -31}, "undoped_seebeck_coefficient_by_axis_microvolt_per_K": {"a": {"300 K": 13, "600 K": 19, "900 K": 5}, "b": {"300 K": -18, "600 K": -21, "900 K": -14}, "c": {"300 K": -53, "600 K": -41, "900 K": -38}}, "undoped_conductivity_over_relaxation_time_1e18_per_ohm_m_s": {"300 K": 21, "600 K": 26, "900 K": 32}, "undoped_conductivity_over_relaxation_time_by_axis_1e18_per_ohm_m_s": {"a": {"300 K": 17, "600 K": 19, "900 K": 23}, "b": {"300 K": 33, "600 K": 38, "900 K": 46}, "c": {"300 K": 14, "600 K": 21, "900 K": 28}}, "undoped_carriers_of_each_sign_per_cm3": {"300 K": 1.5e+20, "600 K": 2.3e+20, "900 K": 4e+20}, "fermi_level_below_the_valence_band_top_eV": {"300 K": [0.16, 0.16, 0.18, 0.31], "600 K": [0.15, 0.15, 0.17, 0.28], "900 K": [0.14, 0.14, 0.15, 0.25]}, "conductivity_mass_in_electron_masses": {"300 K": [0.5, 0.5, 0.55, 0.85], "600 K": [0.66, 0.66, 0.7, 0.98], "900 K": [0.92, 0.92, 0.94, 1.2]}, "seebeck_mass_in_electron_masses": {"300 K": [0.69, 0.7, 0.83, 2.1], "600 K": [1.1, 1.1, 1.2, 1.9], "900 K": [1.5, 1.5, 1.5, 1.8]}, "highest_power_factor_over_relaxation_time_1e10_W_per_m_K2_s": {"300 K": 9.3, "600 K": 14, "900 K": 9.2}, "doping_at_that_power_factor_per_cm3": {"300 K": 1e+21, "600 K": 1e+21, "900 K": 1e+21}, "seebeck_coefficient_at_that_power_factor_microvolt_per_K": {"300 K": 52, "600 K": 64, "900 K": 51}, "overlap_of_these_bands_eV": 0.29}, "ground_state": {"method": "r²SCAN", "program": "dft", "energy_above_hull_meV_per_atom": 0, "magnetic_order": "none"}, "notes_on_the_results": {"notes": ["The bands are r²SCAN's, corrected by a fit to HSE06's own levels at 54 k-points. Near the edges the fit misses a point that is left out of it by about 15 meV, on average.", "The bands have an overlap of 0.29 eV, against an overlap of 0.23 eV in r²SCAN with spin–orbit coupling. A narrow gap or an overlap can change much with the method, and these results with it.", "Within 0.3 eV of their top, the valence bands have maxima at a point near k = (0.43, 0, 0) (2 valleys) and at a point near k = (0.13, 0, 0.4) (4 valleys, 0.22 eV lower). Here k is in the reciprocal axes of the conventional cell. Valleys with a barrier of under 15 meV between them count as one.", "If the real crystal has a gap, even HSE06 may leave it too narrow or closed, since the structure was relaxed without one, which can move the bonds that set it.", "The undoped crystal's own electrons and holes change the coefficient by 10 μV/K or more up to 10²⁰ per cm³ at 300 K, up to 10²¹ at 600 K and up to 10²¹ at 900 K, and the second set's often at heavier doping and lower temperature too. Those values, of which some even have their sign reversed, hang on the overlap, and on giving electrons and holes the same relaxation time.", "The undoped values hang on the overlap, and the coefficient above all on the assumption that electrons and holes have the same relaxation time.", "The highest power factor is sought among the dopings of 10¹⁷ to 10²¹ per cm³ that give the coefficient the carriers' own sign, and leave the Fermi level within 0.5 eV of the overlap. At 300, 600 and 900 K it is still rising at one of those limits. At 300, 600 and 900 K its coefficient is under 100 μV/K in size, so the carriers' own conduction of heat would leave a poor thermoelectric.", "The remaining notes are on the crystal's structure and ground state.", "Learned potentials relaxed some other structures of this formula and put them higher, and DFT didn't calculate them, so one may still be lower."]}, "run_times": {"this_property": ["r²SCAN+SOC single point with band energies, 14 runs (12 atoms, 320 k-points): from 25 s (bands at 18 k-points) to 41 s (bands at 85 k-points) on 16 vCPUs (AMD EPYC), summing to 7.4 min.", "Gaussian-process model of a hybrid's correction to the bands, 4 runs: 4 s each on 4 vCPUs (Intel Xeon), summing to 16 s.", "HSE06+SOC single point with band energies, 4 runs (12 atoms, 45 k-points, light settings): from 7.9 min (bands at 9 k-points) to 12 min (bands at 12 k-points) on 16 vCPUs (AMD EPYC), summing to 41 min.", "BoltzTraP2, band interpolation and Boltzmann transport (12 atoms, 14 bands, 694 irreducible k-points): 26 s on 4 vCPUs (Intel Xeon).", "BoltzTraP2, band interpolation and search for valleys (12 atoms, 14 bands, 694 irreducible k-points): 21 s on 4 vCPUs (Intel Xeon).", "Together these used 13 vCPU-hours."]}}